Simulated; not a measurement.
{"formula": "Li2ThCl8", "space_group": "C2/m", "property": "effective masses", "method": {"name": "r²SCAN+rVV10 without spin–orbit coupling or phonons, as the bare bands' conductivity masses, averaged over each edge's carriers at 300 K", "program": "The DFT code and BoltzTraP2 26.3.1"}, "notes": ["A carrier's mass is the harmonic mean over directions.", "The distance to the next band is the least at one k-point, among the states within 0.1 eV of the edge.", "Values are capped at 50 mₑ. A heavier mass is only rough, and the interpolation's noise can make it far too light.", "In reality an actinide's 5f bands are much changed by spin–orbit coupling and by correlation, which are left out, so the figures for any edge that is made of them are only a rough guide.", "Coordinates of k are in the reciprocal axes of the conventional cell.", "The remaining notes are on the crystal's structure and ground state.", "The gap of a halide in r²SCAN+rVV10 is typically 25 to 35% too narrow, by our tests."], "caution": "Some of these results are doubtful; see the notes after them.", "structure": {"cell": {"a": 10.534, "b": 10, "c": 6.606, "beta": 112.78}, "sites": [["Li", "4i", 0.1983, 0, 0.6716], ["Th", "2a", 0, 0, 0], ["Cl", "4i", 0.2431, 0, 0.3539], ["Cl", "4i", 0.4562, 0, 0.8346], ["Cl", "8j", 0.1015, 0.1762, 0.7958]], "relaxed_in": "r²SCAN+rVV10", "starting_structure": "a calculated one from the Alexandria database"}, "values": {"electron_mass_mₑ": 3.0, "electron_masses_by_direction_mₑ": {"at 22° from the normal to the ab plane": 1.1, "at 3° from [10−1]": 16, "along b": "over 50"}, "electron_mass_within_layers_mₑ": 2.0, "electron_density_of_states_mass_mₑ": 9.0, "effective_density_of_conduction_states_at_300_K_per_cm3": 6.7e+20, "conduction_bottom_at": "zone-boundary point k = (0.5, 0.5, −0.5)", "distance_to_the_next_conduction_band_eV": 2.02, "hole_mass_mₑ": 3.0, "hole_masses_by_direction_mₑ": {"at 21° from the normal to the ab plane": 1.4, "along b": 4.5, "at 4° from [10−1]": 12}, "hole_mass_within_layers_mₑ": 2.6, "hole_density_of_states_mass_mₑ": 4.4, "effective_density_of_valence_states_at_300_K_per_cm3": 2.3e+20, "valence_top_at": "zone-boundary point k = (0, 1, 0)", "distance_to_the_next_valence_band_eV": 0.03}, "ground_state": {"method": "r²SCAN+rVV10", "program": "dft", "energy_above_hull_meV_per_atom": 116, "magnetic_order": "none"}, "notes_on_the_results": {"notes": ["Electrons, whose edge lies at the zone-boundary point k = (0.5, 0.5, −0.5): 1.05 mₑ at 22° from the normal to the ab plane, 15.8 at 3° from [10−1] and 14000 along b, with a harmonic mean of 2.96. Within the layers the mass runs from 1.05 mₑ at 22° from the normal to the ab plane to 15.8 at 3° from [10−1], with a harmonic mean of 1.98. Their density-of-states mass, with all bands and valleys, is 8.96 mₑ. At the edge's own wavevector, the next band lies 2.12 eV higher. Among the states within 0.1 eV of the edge, that vertical distance falls to about 2.02 eV."], "on_the_method": {"known_error": "We have no test on bands as narrow as its holes', whose masses depend strongly on the functional, and whose real carriers often hop as small polarons."}}, "run_times": {"this_property": ["r²SCAN+rVV10 single point with band energies, 5 runs (11 atoms, 36 k-points): from 8 s (bands at 51 k-points) to 18 s (bands at 268 k-points) on 16 vCPUs (Intel Xeon), summing to 71 s.", "BoltzTraP2, band interpolation and Boltzmann transport (11 atoms, 6 bands, 575 irreducible k-points): 6 s on 4 vCPUs (Intel Xeon).", "Together these used 19 vCPU-minutes."]}}